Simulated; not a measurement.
{"formula": "Tl2BiInCl6", "space_group": "R3", "property": "Bader charges", "method": {"name": "r²SCAN+rVV10, with Bader's analysis of the density", "program": "our DFT code", "known_error": "In our tests on over 100 crystals, our DFT code's and VASP's mean charges of an element differed by 0.01 e in the median, and by about 0.3 e at most, in perchlorates, where our DFT code's match a calculation with all the electrons."}, "notes": ["A Bader charge is not an oxidation state: in a salt it's usually smaller, and in an alloy it also counts how the atoms share the space.", "Our own script averages the atoms' charges, and gives any maximum of the density on a bond between two like atoms of a non-metal or metalloid to those atoms.", "The values leave out spin–orbit coupling.", "The remaining notes are on the crystal's structure and ground state.", "Without spin–orbit coupling, the gap in r²SCAN+rVV10 of a compound of Pb, Bi or Po can be far wider than the real one, as it is in PbTe and Bi₂Te₃.", "With spin–orbit coupling a gap in r²SCAN+rVV10 is usually too narrow, so it needn't be nearer the real one than the gap without."], "caution": "The crystal's structure or ground state is in some doubt; see the notes after the results.", "values": {"mean_charges_e": {"Tl": 0.76, "Bi": 1.73, "In": 0.82, "Cl": -0.68}, "mean_basin_volumes_Å3": {"Tl": 33.1, "Bi": 21.1, "In": 28.4, "Cl": 31.6}}, "structure": {"cell": {"a": 8.033, "c": 16.4}, "sites": [["Tl", "3a", 0, 0, 0], ["Tl", "3a", 0, 0, 0.4737], ["Bi", "3a", 0, 0, 0.7281], ["In", "3a", 0, 0, 0.2496], ["Cl", "9b", -0.0058, 0.3982, 0.4723], ["Cl", "9b", 0.0847, 0.6798, 0.2922]], "relaxed_in": "r²SCAN+rVV10", "starting_structure": "a calculated one from the Alexandria database"}, "ground_state": {"method": "r²SCAN+rVV10", "program": "our DFT code", "energy_above_hull_meV_per_atom": 100, "magnetic_order": "none"}, "notes_on_the_results": {"notes": ["The remaining notes are on the crystal's structure and ground state.", "The crystal's relaxation moved far from the starting structure."]}, "run_times": {"this_property": ["Our DFT code, r²SCAN+rVV10 single point with Bader charges (10 atoms, 162 k-points): 42 s on 4 vCPUs (Intel Xeon)."]}}